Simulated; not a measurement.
{"formula": "La2Nd2H", "space_group": "P4/mmm", "property": "pair of antisites", "of": {"defect": "La and Nd on each other's sites", "charge": 0}, "method": {"name": "r²SCAN+rVV10 supercell, relaxed in a fixed cell", "program": "our DFT code", "known_error": "It wasn't checked against measurement; in our tests larger cells changed it by up to 0.52 eV, and may change it by more where the two atoms aren't neighbours or leave their sites."}, "notes": ["Two nearby atoms of unlike elements, from among La and Nd, were exchanged in a supercell of 60 atoms that repeats every 10.5 Å, and all atoms were relaxed in the fixed cell.", "An element's sites are numbered in the order in which the structure lists them.", "The remaining notes are on the crystal's structure and ground state.", "Nd is calculated as trivalent, with its 4f electrons held in the core, so their moment and levels are left out. Its PAW file is pslibrary's, regenerated with an added f projector that was set by agreement with VASP."], "values": {"energy_to_exchange_two_nearby_atoms_eV": -0.02}, "structure": {"cell": {"a": 5.245, "c": 5.183}, "sites": [["La", "2e", 0, 0.5, 0.5], ["Nd", "1a", 0, 0, 0], ["Nd", "1c", 0.5, 0.5, 0], ["H", "1b", 0, 0, 0.5]], "relaxed_in": "r²SCAN+rVV10", "starting_structure": "a calculated one from the Alexandria database"}, "ground_state": {"method": "r²SCAN+rVV10", "program": "our DFT code", "energy_above_hull_meV_per_atom": 30, "magnetic_order_without_4f_moments": "none"}, "notes_on_the_results": {"notes": ["The cheapest pair is La–Nd2 (3.69 Å), whose exchange takes −0.02 eV. Since that is below zero, the crystal is lower with some atoms exchanged than in this order.", "The mean distance to the atoms that were nearest to each site goes from 2.62 to 2.58 Å with Nd on La's site (2 H) and from 3.69 to 3.69 Å with La on Nd2's site (5 Nd and 7 La).", "A learned potential (PET-OMat) gave DFT its first guesses, and found no other low minimum by pushing the atoms around this pair, leaving aside any in which it goes back. Also relaxed: La–Nd1 (3.69 Å), 0.05 eV higher."]}, "run_times": {"this_property": ["The learned potential PET-OMat, relaxations of a supercell with an antisite pair (60 atoms, 2 defect positions): 29 s on 16 vCPUs (AMD EPYC).", "Our DFT code, r²SCAN+rVV10 relaxation in a fixed cell, 3 runs (60 atoms, 8 k-points): from 35 s (3 steps) to 63 s (4 steps) on 16 vCPUs (Intel Xeon), summing to 2.5 min.", "Our DFT code, r²SCAN+rVV10 single point, 2 runs (5 atoms): 7 s (96 k-points) and 26 s (1,152 k-points) on 4 vCPUs (Intel Xeon).", "Our DFT code, r²SCAN+rVV10 single point, 2 runs (60 atoms, 96 k-points): 4.2 to 5.5 min each on 16 vCPUs (Intel Xeon).", "Together these used 3.4 vCPU-hours.", "Its runs, timed or not, include those on the perfect crystal."]}}